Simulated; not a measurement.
{"formula": "CsNa2BiBr6", "space_group": "R3", "property": "refractive index and optical absorption", "method": {"name": "r²SCAN+rVV10 by independent particles, moved to HSE06's gap, without excitons, local fields, phonons or spin–orbit coupling", "program": "dft", "known_error": "In our tests on 54 crystals with direct gaps over 1.2 eV, it missed the refractive index measured below the gap by 3% on average, while Abbe numbers were about a quarter too high, and absorption near the edge was often only half the measured."}, "notes": ["The onsets share the error of HSE06's gap. In our tests on 56 compounds of Tl, Pb or Bi, HSE06 without spin–orbit coupling missed the measured gap by 0.5 eV on average, and was usually too wide.", "Coordinates of k are in the reciprocal axes of the conventional cell.", "The remaining notes are on the crystal's structure and ground state.", "Without spin–orbit coupling, the gap in r²SCAN+rVV10 of a compound of Pb, Bi or Po can be far wider than the real one, as it is in PbTe and Bi₂Te₃.", "With spin–orbit coupling a gap in r²SCAN+rVV10 is usually too narrow, so it needn't be nearer the real one than the gap without."], "caution": "Some of these results are doubtful; see the notes after them.", "structure": {"cell": {"a": 7.577, "c": 20.575}, "sites": [["Cs", "3a", 0, 0, 0], ["Na", "3a", 0, 0, 0.2132], ["Na", "3a", 0, 0, 0.7376], ["Bi", "3a", 0, 0, 0.5455], ["Br", "9b", 0.0007, 0.334, 0.4735], ["Br", "9b", 0.1232, 0.7809, 0.3021]], "relaxed_in": "r²SCAN+rVV10", "starting_structure": "a calculated one from the Alexandria database"}, "values": {"refractive_index_at_long_wavelengths": 1.91, "electronic_permittivity": 3.66, "refractive_index_at_589_nm": 1.99, "birefringence_at_long_wavelengths": 0.002, "birefringence_at_589_nm": 0.001, "abbe_number": 17, "onset_of_direct_absorption_at_1_per_μm_eV": 4.47, "onset_above_band_gap_eV": 0.08, "onset_of_direct_absorption_at_10_per_μm_eV": 4.49, "direct_absorption_at_589_nm_per_μm": 0, "efficiency_of_an_ideal_solar_cell_0.5_μm_thick_by_direct_absorption_percent": 0.0}, "ground_state": {"method": "r²SCAN+rVV10", "program": "dft", "energy_above_hull_meV_per_atom": 43, "magnetic_order": "none"}, "notes_on_the_results": {"notes": ["Every transition is moved up by 0.52 eV, which makes the least direct gap 4.47 eV, as in HSE06. The band gap in HSE06 is 4.39 eV, and without phonons nothing is absorbed between the two.", "The transition across r²SCAN+rVV10's least direct gap, at a point near k = (0.39, −0.26, 0.14), is allowed: its Kane energy 2|p|²/m is 1.35 eV, as a mean over polarisations (1.8 across c and 0.50 along c).", "Up to 11 eV, the mean ε₂, smoothed by 0.1 eV, has peaks of 6.5 at 4.9 eV, 6.2 at 5.6 eV and 3.8 at 9.5 eV.", "Spin–orbit coupling, which is left out, narrows the least direct gap by 1.23 eV, and may move the onsets by as much."]}, "run_times": {"this_property": ["HSE06 single point with band energies (10 atoms, 16 k-points, bands at 6 k-points): 14 s on 16 vCPUs (AMD EPYC).", "r²SCAN+rVV10 single point with independent-particle optics (10 atoms, 4×4×4 k-mesh, 101 bands, k·p interpolation between the k-points): 45 s on 4 vCPUs (AMD EPYC).", "r²SCAN+rVV10 single point with independent-particle optics (10 atoms, 4×4×4 k-mesh, 1 k-point for the optics, 28 empty bands): 47 s on 4 vCPUs (AMD EPYC).", "Together these used 9.9 vCPU-minutes."]}}